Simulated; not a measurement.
{"step": "cyclo[C(CH)CCCHCH]* → CHCCHCHCC*", "face": "PtSi(011)", "about": "Part of a network of reactions for the thermal atomic layer deposition of PtSi on itself. The slab was cut from the crystal at rev-vdW-DF2's lattice (a = 5.657, b = 3.626, c = 5.967 Å), and is 8.2 Å thick, with its lowest 50% of atoms held and Si outermost. In rev-vdW-DF2 it had the lowest surface energy of 37 endings of 9 low-index faces that aren't polar, each in its smallest cell, at chemical potentials midway between those of the film's equilibria with its two neighbouring solids. In rev-vdW-DF2's tests of this slab with Cl, CO and an adatom, a finer k-mesh than the energies' moved an energy of adsorption by up to 0.02 eV (1.4%), and more held layers by 0.11 eV (9.7%), where the percentages are of those energies' mean size.", "method": "Plane-wave PAW DFT in our DFT code. rev-vdW-DF2 made the structures and vibrations, from starts that learned potentials proposed, and r²SCAN+rVV10, optB88-vdW and RPBE are single points on those structures. optB88-vdW is close kin to rev-vdW-DF2, so their agreement shows little, and RPBE has no dispersion, so it binds large fragments too weakly. A star marks what is adsorbed. Each fragment is alone in its cell on a clean face, where a film that grows is crowded and rough. Energies are electronic, with no zero-point energy unless they say so. The slab is Pt48Si48, with its lowest 48 atoms held, in a cell of 1.58 nm² by 27.5 Å, with a dipole correction. Its k-mesh is 2×2 shifted for structures and 2×2 shifted for energies, which are extrapolated from a Gaussian smearing of 0.2 eV. Each energy had a search for lower electronic states. rev-vdW-DF2's also tested for a magnet, and the other methods have spin only where it found one. Wavenumbers are with the slab held still, so by the reduced mass the stretch of a bond to one of its atoms is too low, by up to about half where that atom is much the lighter. Reactants and products are each at their lowest found, and apart, from runs that aren't among those timed here. Atoms count as bonded within 1.22 times the sum of their covalent radii plus 0.1 Å, and hollows of different stacking aren't told apart.", "search": "The learned potential PET-MAD began 18 scans and 40 guesses with the bonds half made, and refined the lowest, which it also tried at 24 other places. Another learned potential climbed from 32 copies of the lowest tops. DFT tried 2 of the lowest paths, and a lower one may exist. Moves between sites and conformers are taken to be faster than the step. One calculator jumped between all these structures, which is the likely cause of any warning on its trajectory's energy.", "known_errors": ["Against 15 barriers of small molecules on Ru, Rh, Ir and NiAl, derived from measurements (three are those of functionals that match molecular beams, one of them RPBE), the mean absolute error was 0.41 eV (46% of the mean size) in rev-vdW-DF2, 0.50 (55%) in r²SCAN+rVV10, 0.35 (39%) in optB88-vdW and 0.16 (18%) in RPBE. On average rev-vdW-DF2 put the 7 from the gas 0.56 eV (77%) too low, the 5 splittings on the surface 0.29 eV (31%) too low and the 3 recombinations 0.28 eV (22%) too high. In rev-vdW-DF2, 29 differences between them of over 0.2 eV (0.87 on average) were 58% off, and 86% had the right sign. So rev-vdW-DF2 missed our pass mark (0.2 eV and 25%, with differences under 50% off and 85% right in sign). RPBE met it. Trends between faces are barely tested. No measured case had a halogen, a precursor or a large ligand, or was on Mo or a silicide.", "A random 162 steps were searched again on PET-MAD alone, about three times as hard and from another seed. In rev-vdW-DF2 its top was over 0.1 eV lower (about 14% of a typical barrier) in 24, and that much higher in 11. Only 10 of the lower ones were converged saddles that lead to the products, and those were at most 0.5 eV lower.", "As a test of the program alone, VASP made r²SCAN+rVV10 single points on the same structures for 1099 steps of smaller fragments without spin. Its barriers differed from our DFT code's by a mean 0.004 eV (0.6% of their mean size), and by at most 0.03."], "outcome": "The top is a saddle that was converged on DFT's forces, with a negative curvature along its mode. DFT relaxations from its two sides gave the structures before and after it. Those could stop at 0.05 eV/Å, so either may be a shelf and no true minimum.", "top_above_the_reactants_eV": {"rev-vdW-DF2": 2.67, "r²SCAN+rVV10": 2.75, "optB88-vdW": 2.59, "RPBE": 2.5, "range": "0.25 eV, 10% of their mean size (0.16 eV without RPBE)"}, "reaction_energy_eV": {"rev-vdW-DF2": 0.68, "r²SCAN+rVV10": 0.53, "optB88-vdW": 0.55, "RPBE": 0.22, "range": "0.46 eV, 93% of their mean size (0.15 eV without RPBE)", "signs": "agree"}, "rates": {"about": "By transition-state theory, at kT/h over the highest in free energy of the top and the two sides, with no tunnelling, diffusion or count of equivalent paths. Where two fragments meet, a constant is per site, and is to be multiplied by both coverages. The adsorbate's atoms vibrate harmonically on a rigid slab, with imaginary modes and those under 50 cm⁻¹ raised to that, which understates the entropy of what is loosely bound.", "°C": [200, 300, 400], "forward": {"rev-vdW-DF2_zero_point_change_to_the_top_eV": -0.1, "rev-vdW-DF2_prefactor_over_the_top_at_300_°C_per_s": "7.2e+13", "log10_rate_constant_per_s": {"rev-vdW-DF2": [-13.7, -8.8, -5.3], "r²SCAN+rVV10": [-14.4, -9.4, -5.8], "optB88-vdW": [-12.8, -8.0, -4.7], "RPBE": [-11.7, -7.2, -4.0], "range": [2.7, 2.2, 1.8], "range_without_RPBE": [1.6, 1.4, 1.1]}}, "backward": {"rev-vdW-DF2_zero_point_change_to_the_top_eV": -0.06, "rev-vdW-DF2_prefactor_over_the_top_at_300_°C_per_s": "1.2e+13", "log10_rate_constant_per_s": {"rev-vdW-DF2": [-7.5, -3.9, -1.3], "r²SCAN+rVV10": [-9.9, -5.8, -3.0], "optB88-vdW": [-8.1, -4.4, -1.7], "RPBE": [-10.5, -6.4, -3.4], "range": [3.0, 2.5, 2.1], "range_without_RPBE": [2.4, 1.9, 1.7]}}}, "in_rev-vdW-DF2": {"apart": {"cyclo[C(CH)CCCHCH]*": "C to 1 Si (×2); C to 1 Pt", "CHCCHCHCC*": "C to 1 Si (×3)"}, "along_the_path": {"before": {"eV_against_the_top_on_the_structures_mesh": -1.84, "parting_C3–C4_Å": 1.48, "bonded": "C to 1 Pt and 1 Si (×2); C to 1 Si"}, "top": {"eV_against_the_top_on_the_structures_mesh": 0.0, "parting_C3–C4_Å": 1.91, "bonded": "C to 1 Si (×2)"}, "after": {"eV_against_the_top_on_the_structures_mesh": -1.12, "parting_C3–C4_Å": 3.12, "bonded": "C to 1 Si (×2); C to 1 Pt"}}, "at_the_top": {"bonds_to_the_slab_Å": {"C1–Si(s)": [1.84], "C4–Si(s)": [1.81]}, "own_bonds_Å": {"C1–H2": 1.1, "C1–C3": 1.37, "C3–C4": 1.91, "C4–C5": 1.31, "C5–C6": 1.41, "C6–H7": 1.09, "C3–C8": 1.43, "C6–C8": 1.39, "C8–H9": 1.09}, "bader_charge_e": -1.57, "bader_charges_e": {"C1": -0.73, "H2": 0.06, "C3": -0.11, "C4": -0.82, "C5": -0.09, "C6": 0.01, "H7": 0.06, "C8": 0.0, "H9": 0.05}, "work_function_eV": {"clean": 5.07, "with_it": 4.99}, "largest_move_of_a_slab_atom_Å": 0.11, "wavenumbers_cm-1": "419i 54 92 133 174 211 317 334 443 525 648 668 685 744 775 888 1003 1075 1108 1130 1319 1383 1450 1591 3007 3071 3111", "structure_Å": "C1 0.00 0.00 1.56; H2 0.18 0.69 2.40; C3 -1.09 -0.84 1.58; C4 -0.96 -2.74 1.49; C5 -1.93 -3.03 2.32; C6 -2.77 -1.99 2.78; H7 -3.69 -2.12 3.35; C8 -2.24 -0.76 2.41; H9 -2.65 0.21 2.71; Si(s) 0.87 0.04 -0.06; Si(s) -0.30 -3.28 -0.10"}}, "run_times": ["a search for a fragment's poses with the learned potential PET-MAD (105 atoms): 687 s on 16 vCPUs (AMD EPYC).", "a search for a step's saddles with the learned potential PET-MAD (105 atoms): 747 s on 16 vCPUs (AMD EPYC).", "rev-vdW-DF2 search for a saddle and its ends in our DFT code, with the learned potential PET-MAD choosing the steps (105 atoms): 1,283 s on 16 vCPUs (AMD EPYC).", "rev-vdW-DF2 relaxation of a slab in our DFT code (96 atoms): 43 s on 16 vCPUs (AMD EPYC).", "rev-vdW-DF2 single point on a slab in our DFT code, with a search for lower electronic states, 3 runs (96 to 105 atoms): 36 to 480 s each on 16 vCPUs (AMD EPYC, Intel Xeon).", "r²SCAN+rVV10 single point on a slab in our DFT code, with a search for lower electronic states, 2 runs (96 to 105 atoms): 139 to 207 s each on 16 vCPUs (AMD EPYC).", "optB88-vdW single point on a slab in our DFT code, with a search for lower electronic states, 2 runs (96 to 105 atoms): 39 to 80 s each on 16 vCPUs (AMD EPYC, Intel Xeon).", "RPBE single point on a slab in our DFT code, with a search for lower electronic states, 2 runs (96 to 105 atoms): 25 to 47 s each on 16 vCPUs (AMD EPYC).", "searches for saddles and their ends with a learned potential, and not DFT (105 atoms): 16 s on one shared H100.", "rev-vdW-DF2 force constants of an adsorbate by finite differences in our DFT code, 2 runs (105 atoms): 790 to 1,030 s each on 16 vCPUs (AMD EPYC, Intel Xeon)."]}